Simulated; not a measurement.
{"formula": "SrZr3O4F6", "space_group": "Fm-3m", "property": "band gap under pressure", "method": {"name": "r²SCAN, from cells of slightly less and more volume with the shape and atoms relaxed, at 0 K", "program": "dft", "known_error": "In our tests of r²SCAN on nine mostly stiff crystals without moments, the gap's dE/d ln V was on average 1.0 eV from the measured one and its dE/dP 7 meV per GPa, though a soft crystal's error per GPa can be many times that."}, "notes": ["The remaining notes are on the crystal's structure and ground state.", "The gap in r²SCAN is typically 20 to 30% too narrow, by our tests."], "values": {"gap_slope_with_pressure_meV_per_GPa": 10.4, "gap_slope_with_log_volume_eV": -1.78, "least_direct_gap_slope_with_log_volume_eV": -1.88, "hydrostatic_bulk_modulus_GPa": 170}, "structure": {"cell": {"a": 10.927}, "sites": [["Sr", "8c", 0.25, 0.25, 0.25], ["Zr", "24e", 0.278, 0, 0], ["O", "32f", 0.3839, 0.3839, 0.3839], ["F", "48h", 0, 0.1646, 0.1646]], "relaxed_in": "r²SCAN", "starting_structure": "a guess, made by putting other elements into another crystal's structure, and relaxing or resizing it with learned potentials"}, "ground_state": {"method": "r²SCAN", "program": "dft", "energy_above_hull_meV_per_atom": 0, "band_gap_eV": 5.23, "magnetic_order": "none"}, "notes_on_the_results": {"notes": ["With 2% less and more volume (steps of 0.02 in ln V), and the shape and atoms relaxed, the pressure changes by +3.56 and −3.25 GPa, which is a bulk modulus of 170 GPa.", "The r²SCAN gap changes by +34 meV when squeezed and by −37 meV when stretched, so dE/d ln V is −1.78 eV and dE/dP is 10.4 meV per GPa.", "The least direct gap changes by +37 meV when squeezed and by −38 meV when stretched, so its dE/d ln V is −1.88 eV and its dE/dP is 11.0 meV per GPa."]}, "run_times": {"this_property": ["r²SCAN relaxation in a fixed cell, 3 runs (28 atoms, 5×5×5 k-mesh): from 8 s (1 step) to 14 s (4 steps) on 16 vCPUs (AMD EPYC), summing to 34 s.", "r²SCAN single point with band energies, 3 runs (28 atoms, 3×3×3 k-mesh, bands at 10 k-points): 11 to 12 s each on 4 vCPUs (AMD EPYC), summing to 34 s.", "Together these used 11 vCPU-minutes."]}}